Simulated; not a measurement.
{"formula": "SrMoAsO6", "space_group": "P312", "property": "surface energy and band edges", "of": {"face": "(1 0 -1 0)", "terminations": ["2 O, with Sr at 0.08 Å beneath it as cut", "As, with 2 O at 0.21 Å beneath it as cut"]}, "method": {"name": "r²SCAN+U (U = 2.7 eV on Mo) on a slab, with HSE06 for the band edges that are marked so", "program": "dft", "known_error": "Magnets with a gap are untested, and on ten faces of other crystals ionisation energies were on average 0.8 eV too low in r²SCAN and 0.4 eV off in HSE06, and up to 1.7 and 1.1 too low. No slab in those tests had a U."}, "notes": ["The slab was started in the crystal's magnetic order, and no other was tried at the face.", "The band edges are the crystal's own, and leave out the face's states in the gap, which either side may hold.", "The moments are sizes, for each element's outermost atoms, however deep those lie. Each is within a sphere whose radius is about 0.4 of its atom's shortest bond, so a change in that bond at the face changes the value by that alone.", "The cut breaks 7.4 As–O (1.84 Å) and 7.4 Sr–O (2.56 Å) bonds per nm², for the two new faces together.", "The slab's two sides differ, so its energy and stress are their means, and any pair of numbers is in the order of the terminations.", "The slab is bare and stoichiometric. A learned potential (PET-OMat) chose its cut and starting positions, from which r²SCAN+U relaxed it, with its middle held. A reconstruction may have been missed.", "The remaining notes are on the crystal's structure and ground state.", "The gap in r²SCAN+U may be too narrow, but a U on Mo or W can also open a gap in a crystal that is really a metal.", "r²SCAN+U can choose the wrong magnetic order, or give one to a crystal that really has none.", "A U can give moments to a compound with one d electron that really has none, as it does the metal SrVO₃, and VO₂, whose ions really pair."], "caution": "Some of these results are doubtful; see the notes after them.", "values": {"mean_surface_energy_J_per_m2": 0.43, "ionisation_energy_eV": [4.35, 5.71], "electron_affinity_eV": [2.62, 3.98], "ionisation_energy_hse06_eV": [4.43, 5.76], "electron_affinity_hse06_eV": [2.38, 3.7], "empty_surface_states_below_conduction_bottom_eV": 0.14, "mean_tensile_surface_stress_averaged_over_directions_N_per_m": -0.1, "outer_atoms_move_out_from_slab_middle_A": [{"O": -0.18}, {"As": -0.04}], "moment_within_spheres_of_topmost_atoms_μB": [{"Mo": 0.0}, {"Mo": 0.0}], "their_moment_within_spheres_in_the_crystal_μB": [{"Mo": 0.55}, {"Mo": 0.55}]}, "structure": {"cell": {"a": 5.12, "c": 5.314}, "sites": [["Sr", "1a", 0, 0, 0], ["Mo", "1d", "1/3", "2/3", 0.5], ["As", "1f", "2/3", "1/3", 0.5], ["O", "6l", 0.4003, 0.0184, 0.3007]], "relaxed_in": "r²SCAN+U (U = 2.7 eV on Mo)", "starting_structure": "a calculated one from the Alexandria database", "slab": {"atoms": 90, "thickness_A": 22.2, "surface_cell": {"a": 7.38, "b": 7.38, "gamma": 87.9}}}, "ground_state": {"method": "r²SCAN+U", "program": "dft", "energy_above_hull_meV_per_atom": 72, "magnetic_order": "antiferromagnetic"}, "notes_on_the_results": {"notes": ["In HSE06 the crystal and the slab may have their open shells in different states, so its band edges are less sure.", "In the slab's middle, the orbitals that have a U started from the crystal's own filling. Near its faces they went on from a thinner slab's, which had started from that too. The free atoms were slightly shaken. Some or all of the outer Mo ions ended in another filling than the crystal's. The outer ions' other fillings weren't searched, and one may lie lower."]}, "run_times": {"this_property": ["The learned potential PET-OMat, first guess at the structure, which DFT may not use (18 atoms): 11 s on 4 vCPUs (AMD EPYC).", "The learned potential PET-OMat, screening and relaxations of candidate slabs, 5 runs: from 10 s (at most 96 atoms) to 6.4 min (at most 96 atoms, 9 faces) on 16 vCPUs (AMD EPYC), summing to 22 min.", "r²SCAN+U single point, 9 runs (spin-polarised): from 11 s (18 atoms, 84 k-points) to 4.7 min (162 atoms, 6 k-points, cell with vacuum) on 16 vCPUs, summing to 15 min.", "r²SCAN+U single point, 2 runs (18 atoms, spin-polarised): 77 s (54 k-points) and 92 s (60 k-points) on 4 vCPUs (Intel Xeon).", "r²SCAN+U relaxation in a fixed cell, 8 runs (spin-polarised): from 26 s (18 atoms, 54 k-points, 6 steps) to 21 min (162 atoms, 4 k-points, cell with vacuum, 8 steps) on 16 vCPUs, summing to 38 min.", "r²SCAN+U single point with band energies, 2 runs (spin-polarised, cell with vacuum): 2.7 min (90 atoms, 9 k-points, bands at 20 k-points) and 31 min (162 atoms, 6 k-points, bands at 17 k-points) on 16 vCPUs.", "r²SCAN+U single point with band energies (18 atoms, 32 k-points, bands at 1 k-point, spin-polarised): 43 s on 4 vCPUs (Intel Xeon).", "HSE06 single point with band energies, 2 runs (18 atoms, 32 k-points, bands at 1 k-point, spin-polarised): 42 to 54 s each on 16 vCPUs (AMD EPYC).", "PBEsol+U single point, 2 runs (18 atoms, 12 k-points, spin-polarised): 8 s each on 4 vCPUs (AMD EPYC).", "PBEsol+U search for the lowest filling of the orbitals (18 atoms, 12 k-points, spin-polarised, light settings): 40 s on 4 vCPUs (AMD EPYC).", "HSE06 single point (54 atoms, 4 k-points, spin-polarised, cell with vacuum): 34 min on 16 vCPUs (AMD EPYC).", "HSE06 single point (108 atoms, 2 k-points, spin-polarised, cell with vacuum): 1.8 h on 32 vCPUs (Intel Xeon).", "Together these used 98 vCPU-hours.", "These runs were for 3 cuts of its faces together."]}}